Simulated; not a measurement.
{"what": "Modifying a surface, as before an etch: added O, on bare Ag(111)", "coverage": "24 O atoms in the cell, which is 27.8 per nm², or 2 for each (1×1) cell of the unreconstructed face", "series": "The coverage changes, through 1, 3, 4, 6, 9, 12, 18 and 24 in the cell.", "method": "Plane-wave PAW DFT in our DFT code, with a smooth cutoff centred on 570 eV, a shifted 4×4 mesh, a dipole correction, and Gaussian smearing of 0.2 eV, extrapolated to zero. Slabs and gases were relaxed in r²SCAN+rVV10. RPBE and rev-vdW-DF2 are single points on the r²SCAN+rVV10 structures and lattice, and of those only rev-vdW-DF2 has dispersion. The cell keeps the untreated lattice, so a modified layer can be strained. Energies have no zero-point, thermal or spin–orbit terms, and none is a barrier. Each slab's energy had a search for lower electronic states, spin-polarised ones included. Each gas is the lowest of a few shapes, in each functional's own lowest spin, which needn't be the measured ground state.", "starting_surface": "Ag₆₀, over 86.3 Å². The slab was cut from the bulk crystal, with 5 atomic layers. The lowest 2 are held at the bulk's places.", "search": "Basin hopping with short anneals, on the learned potentials PET-MAD-XS and PET-MAD-S (1.6), which have no spin, tried 22,129 structures, with the added atoms on the surface, in its bonds and beneath it. From the lowest, 400 more were tried on another learned potential. In at least one round the lowest there didn't count, as part of its layer had come off or stood too high. The lowest structures on like materials were also tried here, first on a learned potential. The surface's own atoms could move, but none was added or lost. A structure didn't count if a molecule had come off, if two like added atoms had bonded, if one lay among the held atoms, or if it stood over 6 Å above the starting top. DFT calculated 20 of them and relaxed 4, with PET-MAD-S choosing the optimiser's steps. DFT ranked them without spin, apart from the few that had a search for lower states. The lowest in this cell needn't be the real surface's form, nor one that it can reach.", "known_errors": "This kind's check against measurements passed for structures, and missed for energies and levels. In r²SCAN+rVV10, 25 bond lengths of adatoms on metals, Si and Ge were off by a mean 1.3% (0.03 Å), and the commonest site was right in all 30 layers, though for I on Ni(100) the lowest structure was a rebuilt one, and not the measured overlayer. It overbound H, O, Cl and I on metals by a mean 12% of the bond to the free atom (0.41 eV in 14 cases, against a mark of 8%), and by 28% in the four with a halogen. On those 14, rev-vdW-DF2 erred by 12% and RPBE by 5%. They take the lowest calculated coverage, which can be below the measured one. In r²SCAN+rVV10, eight changes of a work function, ionisation energy or electron affinity were off by a mean 38% (0.51 eV, against a mark of 25%), and 11 of 12 measured signs were right. The largest error was 87% (2.6 eV), for O on diamond, where the search found a rebuilt layer that the real surface needn't have. Against nine measured enthalpies of reactions among main-group gases, the bare electronic energies were off by a mean 2% (0.16 eV) in r²SCAN+rVV10, 8% in RPBE, 5% in rev-vdW-DF2 and 2% in HSE06. Against four of tungsten's fluorides, which also lack spin–orbit coupling, r²SCAN+rVV10 overbound by a mean 7% (0.9 eV). Removal energies haven't been checked against measurements, and aren't etch rates. They can jump by several eV between coverages, with how well the hole heals. Of about 1,600 whose remaining atoms another calculation also reached, a fifth were over 10% lower with the rest in its lowest known form. RPBE's removal energies can be far below the others'. In one test each on Si, TiN and HfO₂, relaxing the slabs in RPBE at its own volume raised them by 1, 5 and 19% (up to 0.65 eV), which closed under a fifth of that difference. A second search, twice as hard and from another seed, ended over 0.05 eV a cell above or below the first in 3 of 78 plain overlayers, and in 33 of 76 rebuilt layers. Those 33 differed by a median 3% of the mean reaction energy (0.04 eV), and four by over 10%. On the same structures and one k-point, VASP differed from our DFT code by a mean 0.7% in both 173 reaction energies (0.01 eV) and 100 removal energies (0.03 eV). Lower structures can still have been missed. A rebuilt layer's shift of levels depends on the structure that its search ended in, which all the methods share. In 76 such layers a second search moved it by a mean 22% (0.24 eV) in r²SCAN+rVV10, and by up to 2 eV, with a change of sign. It moved 78 plain overlayers' shifts by a mean 4%, and seven of those by 0.05 to 0.5 eV. ", "doubts": ["Some of these results are doubtful; see the notes after them."], "lowest_structure_in_r²SCAN+rVV10": "Back bonds broken in the cell: 89. Added atoms that lie beneath a neighbour: 18. Atoms other than H, N, O, S and halogens that lie over 1.2 Å from the starting places that they best match: 28 Ag (up to 8.6 Å; 18 lifted by over 1.5 Å, and at most 8.4). With so many moved, another matching of the atoms could give far fewer broken and new bonds. New bonds among the surface's own atoms: 17 Ag–Ag.", "reaction_energies_eV (negative is downhill)": [{"reaction": "1/2 O₂(g) → O(surface)", "mean_from_the_starting_surface": {"r²SCAN+rVV10": -0.41, "RPBE": 0.06, "rev-vdW-DF2": -0.32}, "methods_on_its_sign": "they disagree, though the two with dispersion agree", "mean_from_18_to_24_in_the_cell": {"r²SCAN+rVV10": -0.17, "RPBE": 0.12, "rev-vdW-DF2": -0.13}}, {"reaction": "O(g) → O(surface)", "mean_from_the_starting_surface": {"r²SCAN+rVV10": -3.24, "RPBE": -2.84, "rev-vdW-DF2": -3.4}, "methods_on_its_sign": "they agree"}, {"reaction": "H₂O(g) → O(surface) + H₂(g)", "mean_from_the_starting_surface": {"r²SCAN+rVV10": 2.07, "RPBE": 2.42, "rev-vdW-DF2": 2.11}, "methods_on_its_sign": "they agree"}], "taking_off_an_atom": {"about": "The energy to take one atom of the surface into the gas, alone or with ligands from within 5 Å. PET-MAD-S ranked up to 12 unlike atoms that have enough within that reach, mostly with only their own and the nearest others, and DFT relaxed what the easiest of those left behind. That had no further search, so each value is an upper bound on its reaction's energy in this cell. A lone atom was taken from a modified site. Bonds and moves are net changes, since a like atom can drop into the hole. Only these products were tried.", "from_this_surface": [{"leaves_as": "Ag(g)", "its_unpaired_electrons_in_r²SCAN+rVV10": 1, "energy_eV": {"r²SCAN+rVV10": 3.37, "RPBE": 2.15, "rev-vdW-DF2": 2.85}, "methods_on_the_sign": "they agree", "bonds_cut": {"Ag–Ag": 6, "Ag–O": 2}, "net_bonds_gained_by_the_rest": {"Ag–Ag": 3, "Ag–O": 1}, "atoms_tried": 12, "largest_move_of_the_rest_Å": 2.16}, {"leaves_as": "AgO(g)", "its_unpaired_electrons_in_r²SCAN+rVV10": 1, "energy_eV": {"r²SCAN+rVV10": 4.78, "RPBE": 2.97, "rev-vdW-DF2": 4.33}, "methods_on_the_sign": "they agree", "bonds_cut": {"Ag–Ag": 2, "Ag–O": 5}, "net_bonds_gained_by_the_rest": {"Ag–Ag": -8, "Ag–O": 2}, "its_ligands": "It had 1 of its 1 ligand already.", "atoms_tried": 12, "largest_move_of_the_rest_Å": 2.06}], "from_the_starting_surface": [{"leaves_as": "Ag(g)", "its_unpaired_electrons_in_r²SCAN+rVV10": 1, "energy_eV": {"r²SCAN+rVV10": 3.88, "RPBE": 2.57, "rev-vdW-DF2": 3.41}, "methods_on_the_sign": "they agree", "bonds_cut": {"Ag–Ag": 9}, "atoms_tried": 1, "largest_move_of_the_rest_Å": 0.06}]}, "the_modified_layer": {"about": "All in r²SCAN+rVV10, as means over each group. For the surface's own atoms, two numbers are the values before and after the modification. Bonds are judged by distance. A back bond joins two of the starting surface's atoms, other than H and terminal groups, and counts as broken once it's 25% longer or another atom has gone into it. ICOHP (more negative for a stronger covalent bond, and not a bond energy) and the bond order ICOBI come from our DFT code's own, still provisional projection, and compare only between bonds of the same elements. Bader's charges are left out where their basins are in doubt. Löwdin's depend on the projection, and show only trends.", "added_atoms": [{"atoms": "13 O, bonded to 4 Ag, with at least one of those over 0.6 Å above it", "height_over_those_Å": 0.04, "Bader_charge_e": -0.99, "Löwdin_charge_e": -0.96, "O–Ag": {"length_Å": 2.145, "range_Å": [2.05, 2.51], "ICOHP_eV": -1.92, "ICOBI": 0.29}}, {"atoms": "6 O, bonded to 3 Ag", "height_over_those_Å": 0.44, "Bader_charge_e": -0.91, "Löwdin_charge_e": -0.89, "O–Ag": {"length_Å": 2.041, "range_Å": [1.98, 2.19], "ICOHP_eV": -2.5, "ICOBI": 0.36}}, {"atoms": "4 O, bonded to 5 Ag, with at least one of those over 0.6 Å above it", "height_over_those_Å": 0.37, "Bader_charge_e": -0.99, "Löwdin_charge_e": -0.99, "O–Ag": {"length_Å": 2.285, "range_Å": [2.1, 2.52], "ICOHP_eV": -1.25, "ICOBI": 0.2}}, {"atoms": "1 O, bonded to 6 Ag, with at least one of those over 0.6 Å above it", "height_over_those_Å": 0.23, "Bader_charge_e": -1.0, "Löwdin_charge_e": -0.99, "O–Ag": {"length_Å": 2.319, "range_Å": [2.13, 2.54], "ICOHP_eV": -1.18, "ICOBI": 0.19}}], "lowest_and_highest_added_atom_over_the_starting_top_Å": [-5.55, 4.24], "mean_distance_to_the_nearest_like_added_atom_Å": {"O": 3.13}, "the_surface's_atoms": [{"atoms": "9 Ag, bonded to 1 O of the added atoms", "rise_Å": 0.08, "Bader_charge_e": [0.02, 0.25], "change_of_Löwdin_charge_e": 0.22, "back_bonds_an_atom": {"before": 11.7, "kept": 10.0, "broken": 1.7, "new": {"Ag": 0.2}}, "kept_back_bonds": {"to": "Ag", "length_Å": [2.882, 2.921], "ICOHP_eV": [-0.59, -0.53], "ICOBI": [0.083, 0.08]}}, {"atoms": "19 Ag, bonded to 2 O of the added atoms", "rise_Å": 0.52, "Bader_charge_e": [0.01, 0.47], "change_of_Löwdin_charge_e": 0.4, "back_bonds_an_atom": {"before": 11.7, "kept": 8.3, "broken": 3.4, "new": {"Ag": 0.6}}, "kept_back_bonds": {"to": "Ag", "length_Å": [2.881, 3.053], "ICOHP_eV": [-0.6, -0.36], "ICOBI": [0.084, 0.051]}}, {"atoms": "14 lifted Ag, bonded to 2 O of the added atoms", "rise_Å": 2.96, "Bader_charge_e": [0.0, 0.55], "change_of_Löwdin_charge_e": 0.48, "back_bonds_an_atom": {"before": 10.7, "kept": 5.6, "broken": 5.1, "new": {"Ag": 1.2}}, "kept_back_bonds": {"to": "Ag", "length_Å": [2.881, 3.105], "ICOHP_eV": [-0.61, -0.28], "ICOBI": [0.09, 0.042]}}, {"atoms": "1 Ag, bonded to 3 O of the added atoms", "rise_Å": 1.38, "Bader_charge_e": [0.01, 0.6], "change_of_Löwdin_charge_e": 0.48, "back_bonds_an_atom": {"before": 12.0, "kept": 5.0, "broken": 7.0, "new": {"Ag": 1.0}}, "kept_back_bonds": {"to": "Ag", "length_Å": [2.879, 3.236], "ICOHP_eV": [-0.61, -0.19], "ICOBI": [0.081, 0.025]}}, {"atoms": "2 lifted Ag, bonded to 3 O of the added atoms", "rise_Å": 1.68, "Bader_charge_e": [-0.01, 0.53], "change_of_Löwdin_charge_e": 0.47, "back_bonds_an_atom": {"before": 10.5, "kept": 7.5, "broken": 3.0, "new": {"Ag": 1.0}}, "kept_back_bonds": {"to": "Ag", "length_Å": [2.881, 3.069], "ICOHP_eV": [-0.61, -0.32], "ICOBI": [0.091, 0.047]}}, {"atoms": "1 Ag, bonded to 4 O of the added atoms", "rise_Å": 0.02, "Bader_charge_e": [0.01, 0.64], "change_of_Löwdin_charge_e": 0.54, "back_bonds_an_atom": {"before": 12.0, "kept": 8.0, "broken": 4.0}, "kept_back_bonds": {"to": "Ag", "length_Å": [2.878, 3.136], "ICOHP_eV": [-0.61, -0.25], "ICOBI": [0.084, 0.032]}}, {"atoms": "2 lifted Ag, bonded to 4 O of the added atoms", "rise_Å": 3.24, "Bader_charge_e": [-0.02, 1.09], "change_of_Löwdin_charge_e": 1.07, "back_bonds_an_atom": {"before": 9.0, "kept": 4.5, "broken": 4.5, "new": {"Ag": 0.5}}, "kept_back_bonds": {"to": "Ag", "length_Å": [2.882, 3.133], "ICOHP_eV": [-0.65, -0.11], "ICOBI": [0.106, 0.019]}}], "broken_back_bonds_in_the_cell": 89}, "levels_eV": {"work_function_before_and_after": {"r²SCAN+rVV10": [4.5, 5.68], "RPBE": [4.26, 5.3], "rev-vdW-DF2": [4.74, 5.76]}, "its_change": {"r²SCAN+rVV10": 1.17, "RPBE": 1.04, "rev-vdW-DF2": 1.03}}, "other_structures": {"others_that_r²SCAN+rVV10_relaxed_to_within_0.01_to_0.2_eV_a_cell": 1, "some_with_other_sites_or_bonds (which needn't be the next lowest)": [{"r²SCAN+rVV10_energy_above_this_one_eV_a_cell": 0.15, "added_atoms": "7 O bonded to 5 Ag, with at least one of those over 0.6 Å above it; 6 O bonded to 4 Ag; 5 O bonded to 4 Ag, with at least one of those over 0.6 Å above it; 3 O bonded to 6 Ag, with at least one of those over 0.6 Å above it; 2 O bonded to 3 Ag; 1 O bonded to 3 Ag, with at least one of those over 0.6 Å above it. Broken bonds of the surface's own: 88. New ones: 20."}]}, "structure": {"about": "Relaxed in r²SCAN+rVV10, in Cartesian Å, and without its 12 deepest atoms.", "cell": [[9.985, 0.0, 0.0], [-4.993, 8.648, 0.0], [0.0, 0.0, 29.0]], "added": ["O 1.71 7.39 15.63", "O 5.81 5.35 15.15", "O 8.52 2.43 14.79", "O 5.52 2.58 14.67", "O -1.57 5.33 14.52", "O -4.51 8.04 14.35", "O 2.41 3.46 13.85", "O -1.53 8.08 13.68", "O 4.18 5.45 11.95", "O -0.19 5.43 11.88", "O 7.20 0.43 11.41", "O 1.03 1.55 10.93", "O 5.06 2.60 10.38", "O -2.65 7.04 9.75", "O -1.33 3.25 8.77", "O 1.04 7.59 8.56", "O 2.79 3.79 8.34", "O 5.12 8.00 7.53", "O 5.42 4.01 6.23", "O 0.41 3.30 6.07", "O 3.31 0.25 6.04", "O -1.71 5.79 5.93", "O 7.54 1.46 5.93", "O 2.52 7.10 5.85"], "others": ["Ag 6.08 0.64 15.14", "Ag 0.19 6.24 14.97", "Ag 7.10 3.83 14.89", "Ag 3.53 7.47 14.71", "Ag 4.01 4.59 14.52", "Ag -2.99 6.78 14.38", "Ag 0.44 3.05 14.33", "Ag 3.06 1.49 13.76", "Ag 7.98 1.44 13.07", "Ag 1.88 5.50 12.93", "Ag 0.60 8.10 12.69", "Ag 0.66 0.44 12.63", "Ag 5.42 2.72 12.49", "Ag -2.19 4.37 12.13", "Ag -1.92 7.64 11.64", "Ag 3.38 7.37 11.56", "Ag 0.44 3.50 11.38", "Ag 5.79 6.08 10.82", "Ag 3.09 1.89 10.73", "Ag 0.59 6.38 10.20", "Ag 3.28 4.70 10.19", "Ag 7.99 1.91 10.17", "Ag 5.42 0.67 9.60", "Ag 0.44 0.25 9.43", "Ag -2.01 5.12 9.28", "Ag 0.70 3.68 8.54", "Ag 5.42 3.40 8.35", "Ag 3.07 7.98 8.08", "Ag -2.21 7.93 7.87", "Ag -0.02 6.33 7.14", "Ag 3.07 2.08 7.13", "Ag 2.70 5.33 6.96", "Ag 5.50 6.02 6.93", "Ag 5.61 0.84 6.81", "Ag 0.31 1.32 6.79", "Ag 7.85 3.60 6.72", "Ag -0.83 1.44 4.35", "Ag -0.83 4.32 4.35", "Ag 6.66 5.77 4.35", "Ag 1.66 0.00 4.35", "Ag 1.66 2.88 4.35", "Ag -0.83 7.21 4.35", "Ag 4.16 1.44 4.35", "Ag 4.16 4.32 4.35", "Ag 1.66 5.77 4.35", "Ag 6.66 0.00 4.35", "Ag 6.66 2.88 4.35", "Ag 4.16 7.21 4.35"]}, "notes_on_the_results": {"doubts": ["An added atom is bonded to a held one, so the slab is thin for this layer."]}, "run_times": ["r²SCAN+rVV10 relaxation of the starting surface in our DFT code, with other functionals' single points (60 atoms): 1,035 s on 16 vCPUs (AMD EPYC).", "r²SCAN+rVV10 relaxations of a gas in our DFT code, with other functionals' single points, 6 runs (1 to 3 atoms): 29 to 800 s each on 8 vCPUs (AMD EPYC, Intel Xeon).", "relaxations with the treatment undone, on the learned potential PET-MAD-S (1.6): 19 s on 32 vCPUs (AMD EPYC).", "r²SCAN+rVV10 relaxations of the surfaces that products leave behind, in our DFT code, with other functionals' single points, 2 runs (59 to 82 atoms): 558 to 3,744 s each on 32 vCPUs (AMD EPYC).", "basin hopping on the learned potentials PET-MAD-XS and PET-MAD-S (1.6), 2 runs (84 atoms): 2,308 to 2,912 s each on 16 vCPUs (Intel Xeon).", "random changes to structures, with no calculation, 2 runs: 6 to 7 s each on 4 vCPUs (AMD EPYC).", "relaxations with a learned potential, and not DFT, 3 runs (84 atoms): 1 to 18 s each on one shared H100.", "r²SCAN+rVV10 relaxations of a coverage's candidates in our DFT code, with other functionals' single points (84 atoms): 4,102 s on 32 vCPUs (AMD EPYC)."]}